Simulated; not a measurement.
{"formula": "NaLa4Se5", "space_group": "I4/m", "property": "electric field gradients and quadrupole couplings", "method": {"name": "r²SCAN+rVV10", "program": "dft", "known_error": "In our tests on 74 crystals, 83 quadrupole couplings of various elements lay typically 10% from the measured ones, and within 25% four times in five, though small ones can be far off."}, "notes": ["The gradients are for atoms at rest. Vzz is the tensor's principal value of largest size. A coupling is the size of eQVzz/h, for the isotope's tabulated quadrupole moment Q (Stone, IAEA, INDC(NDS)-0833, 2021). A site's number counts its element's sites in the structure's order."], "caution": "Some of these results are doubtful; see the notes after them.", "values": {"sites": {"Na": {"Vzz_1e21_V_per_m2": -0.13, "asymmetry": 0.0, "Vzz_axis": "along c (towards a neighbouring Se)", "isotope": "23Na", "quadrupole_coupling_size_MHz": 0.338, "highest_NQR_line_MHz": 0.169}, "La": {"Vzz_1e21_V_per_m2": -0.32, "asymmetry": 0.88, "isotope": "139La", "quadrupole_coupling_size_MHz": 1.59, "highest_NQR_line_MHz": 0.313}, "Se1": {"Vzz_1e21_V_per_m2": -0.23, "asymmetry": 0.0}, "Se2": {"Vzz_1e21_V_per_m2": 0.98, "asymmetry": 0.15}}}, "structure": {"cell": {"a": 9.588, "c": 6.053}, "sites": [["Na", "2a", 0, 0, 0], ["La", "8h", 0.2001, 0.3988, 0], ["Se", "2b", 0, 0, 0.5], ["Se", "8h", 0.0977, 0.7038, 0]], "relaxed_in": "r²SCAN+rVV10", "starting_structure": "a calculated one from the Alexandria database"}, "ground_state": {"method": "r²SCAN+rVV10", "program": "dft", "energy_above_hull_meV_per_atom": 12, "magnetic_order": "none"}, "notes_on_the_results": {"notes": ["At La, Se1 and Se2, a coarser mesh of k-points may change the gradient by up to a quarter, or by 0.04 × 10²¹ V/m² where it is small.", "Where the asymmetry is near 1, Vzz's sign and axis say little."]}, "run_times": {"this_property": ["r²SCAN+rVV10 single point with electric field gradients, 2 runs (10 atoms): 19 s (768 k-points) and 30 s (1,440 k-points) on 16 vCPUs (Intel Xeon)."]}}